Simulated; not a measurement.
{"formula": "La5Si2BO13", "space_group": "Pm", "property": "Bader charges", "method": {"name": "r²SCAN, with Bader's analysis of the density", "program": "our DFT code", "known_error": "In our tests on over 100 crystals, our DFT code's and VASP's mean charges of an element differed by 0.01 e in the median, and by about 0.3 e at most, in perchlorates, where our DFT code's match a calculation with all the electrons."}, "notes": ["Sites are numbered by element in the order of the structure's list, and are given only where an element's atoms differ by 0.05 e or more.", "A Bader charge is not an oxidation state: in a salt it's usually smaller, and in an alloy it also counts how the atoms share the space.", "Our own script averages the atoms' charges, and gives any maximum of the density on a bond between two like atoms of a non-metal or metalloid to those atoms.", "The remaining notes are on the crystal's structure and ground state.", "The gap in r²SCAN is typically 20 to 30% too narrow, by our tests."], "values": {"mean_charges_e": {"La": 2.21, "Si": 3.3, "B": 2.41, "O": -1.54}, "charges_of_unlike_sites_e": {"O1": -1.59, "O2": -1.35, "O3": -1.58, "O4": -1.49, "O5": -1.57, "O6": -1.59, "O7": -1.52, "O8": -1.57, "O9": -1.35, "O10": -1.59, "O11": -1.59, "O12": -1.51, "O13": -1.5, "O14": -1.57, "O15": -1.58, "O16": -1.59, "O17": -1.58, "O18": -1.58, "O19": -1.51, "O20": -1.52}, "mean_basin_volumes_Å3": {"La": 18.2, "Si": 2.7, "B": 1.3, "O": 14.5}}, "structure": {"cell": {"a": 9.532, "b": 7.235, "c": 9.552, "beta": 119.79}, "sites": [["La", "1a", 0, 0, 0], ["La", "1a", 0.2045, 0, 0.7482], ["La", "1a", 0.4925, 0, 0.242], ["La", "1b", 0.2357, 0.5, 0.2309], ["La", "1b", 0.4816, 0.5, 0.9836], ["La", "1b", 0.987, 0.5, 0.7752], ["La", "2c", 0.5872, 0.2482, 0.6713], ["La", "2c", 0.9033, 0.2518, 0.3283], ["Si", "1a", 0.2735, 0, 0.4053], ["Si", "1a", 0.6016, 0, 0.9648], ["Si", "1b", 0.2077, 0.5, 0.5978], ["Si", "1b", 0.6444, 0.5, 0.3704], ["B", "1a", 0.8347, 0, 0.6261], ["B", "1b", 0.8706, 0.5, 0.0316], ["O", "1a", 0.0781, 0, 0.3267], ["O", "1a", 0.2437, 0, 0.005], ["O", "1a", 0.3679, 0, 0.6011], ["O", "1a", 0.6533, 0, 0.5385], ["O", "1a", 0.7064, 0, 0.8729], ["O", "1a", 0.7216, 0, 0.1587], ["O", "1a", 0.8981, 0, 0.5121], ["O", "1b", 0.1116, 0.5, 0.4014], ["O", "1b", 0.2424, 0.5, 0.9933], ["O", "1b", 0.4021, 0.5, 0.6736], ["O", "1b", 0.5701, 0.5, 0.4895], ["O", "1b", 0.7567, 0.5, 0.8525], ["O", "1b", 0.7804, 0.5, 0.123], ["O", "1b", 0.8406, 0.5, 0.4707], ["O", "2c", 0.1453, 0.318, 0.651], ["O", "2c", 0.3331, 0.1821, 0.348], ["O", "2c", 0.4879, 0.182, 0.906], ["O", "2c", 0.5901, 0.319, 0.2537], ["O", "2c", 0.8906, 0.1686, 0.7346], ["O", "2c", 0.9766, 0.3308, 0.0794]], "relaxed_in": "r²SCAN", "starting_structure": "a calculated one from the Materials Project"}, "ground_state": {"method": "r²SCAN", "program": "our DFT code", "energy_above_hull_meV_per_atom": 5, "magnetic_order": "none"}, "run_times": {"this_property": ["Our DFT code, r²SCAN single point with Bader charges (42 atoms, 80 k-points): 49 s on 16 vCPUs (AMD EPYC)."]}}